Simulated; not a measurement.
{"formula": "TlBO2", "space_group": "P4_1", "property": "core-level shift in X-ray photoemission", "of": {"line": "O 1s", "reference": "IrO₂, in space group 136"}, "method": {"name": "r²SCAN without spin–orbit coupling, with a core electron taken out of one atom in a supercell of 64 atoms, and the valence electrons relaxed (ΔSCF). Our own script subtracts the reference crystal's result", "program": "VASP 6.6.1, with our DFT code and pydefect 0.10.1 for a charged supercell's images", "known_error": "In our tests on 16 lines of oxides with a gap, 11 shifts were 0.4 to 1.5 eV above the measured ones, by 1.1 on average, and the others, which were Ti's and those of the narrow-gap Bi₂O₂Se, were up to 0.8 below them."}, "notes": ["The hole leaves the supercell charged. The screening part includes a correction of +0.54 eV for its periodic images, with the electrons' permittivity of 3.7 to 4.0 that our DFT code gives in r²SCAN.", "Counted from the valence band's top, as the known error's measurements of such crystals are too, a shift tells as much of that top as of the atom's charge. Counted from the Fermi level, as most spectra are, the line would lie higher by up to that top's real distance from the conduction band. The top is r²SCAN's, whose error differs between kinds of state, so a small shift between two crystals with unlike tops may be the functional's.", "The sites of O are numbered as the structure lists them, and a value without a site is the mean over its atoms.", "A positive shift is a higher binding energy than the reference's. The initial-state part is from the level's depth in the ground state, and the screening part is positive where the hole is screened less well than in the reference. Satellites, vibrations and surfaces are left out.", "The level's depth is from the crystal's own cell, and the screening part from two runs of the supercell with the same settings, with the hole and without. There the hole's atom is a species of its own, and the others may have softer PAW files.", "The reference was calculated at its measured structure.", "The remaining notes are on the crystal's structure and ground state.", "The gap in r²SCAN is typically 20 to 30% too narrow, by our tests.", "With spin–orbit coupling a gap in r²SCAN is usually too narrow, so it needn't be nearer the real one than the gap without."], "structure": {"cell": {"a": 7.423, "c": 9.381}, "sites": [["Tl", "4a", 0.0253, 0.2624, 0], ["Tl", "4a", 0.2664, 0.732, 0.1598], ["B", "4a", 0.1376, 0.5386, 0.7349], ["B", "4a", 0.406, 0.4532, 0.8847], ["O", "4a", 0.0411, 0.4504, 0.2134], ["O", "4a", 0.212, 0.499, 0.8666], ["O", "4a", 0.2545, 0.5736, 0.622], ["O", "4a", 0.4614, 0.5149, 0.025]], "relaxed_in": "r²SCAN", "starting_structure": "a measured one from the Crystallography Open Database"}, "values": {"binding_energy_from_the_valence_band_top_eV": 529.34, "binding_energy_shift_eV": -0.66, "initial_state_part_eV": -2.92, "screening_part_eV": 2.27, "binding_energy_from_the_valence_band_top_by_site_eV": {"O1": 528.36, "O2": 529.83, "O3": 529.76, "O4": 529.41}, "binding_energy_shift_by_site_eV": {"O1": -1.64, "O2": -0.17, "O3": -0.24, "O4": -0.59}, "initial_state_part_by_site_eV": {"O1": -3.48, "O2": -2.58, "O3": -2.62, "O4": -3.02}, "screening_part_by_site_eV": {"O1": 1.84, "O2": 2.41, "O3": 2.38, "O4": 2.43}, "counted_from": "the valence band's top", "reference_counted_from": "the Fermi level"}, "ground_state": {"method": "r²SCAN", "program": "our DFT code", "energy_above_hull_meV_per_atom": 0, "magnetic_order": "none"}, "run_times": {"this_property": ["Our DFT code, r²SCAN DFPT permittivity and Born charges with their ground state (32 atoms, 3×3×3 k-mesh, further k-points of its own for the field's response): 18 s on 16 vCPUs (AMD EPYC).", "pydefect, image-charge correction: 2 s on 4 vCPUs (AMD EPYC).", "Its runs, timed or not, include those on its reference."]}}